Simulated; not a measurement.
{"formula": "RbAg2F7", "space_group": "C2/c", "property": "relaxed structure and formation energy", "method": {"name": "r²SCAN", "program": "dft", "known_error": "On oxides and halides in our tests, it missed measured formation enthalpies by 0.07 eV per atom and volumes by 1% on average. Its competing phases and elements may have used any of our builds. Put on one zero, their energies agreed within 0.13 meV per atom in nine of ten, but about one magnetic run in fifty ended in another state."}, "notes": ["A learned potential took the relaxation's first steps, and DFT finished it. No distortion of lower symmetry was looked for, except any that an order of spins or orbitals brings, so the crystal may be unstable against one.", "The hull is built from a list of measured and predicted phases of these elements, in the same method. Most of those were relaxed by a learned potential and then loosely by DFT, which in a few left the potential's cell as it was.", "In our tests the cohesive energies of 22 transition metals missed by 0.4 eV per atom on average, and a compound carries its elements' errors in proportion.", "A label such as F1 counts that element's sites, in the structure's order.", "The formation energy is relative to bcc Rb, fcc Ag and F₂ molecules.", "Our list of phases has no other structure of this formula, so none was compared.", "In our tests on oxides and fluorides of Cu or Ag that is beyond divalent, the gap in r²SCAN was typically 45 to 65% narrower than HSE06's, which may itself be too wide."], "values": {"formation_energy_eV_per_atom": -1.618, "energy_above_hull_meV_per_atom": 0, "cohesive_energy_eV_per_atom": 2.88, "band_gap_eV": 1.41, "gap_is_direct": false, "least_direct_gap_eV": 1.46, "density_g_per_cm3": 4.37, "volume_Å3_per_atom": 16.51, "magnetic_order": "none", "dimensions_of_bonding": 3, "is_polar": false, "nearest_neighbours_Å": {"Ag–F": 1.9, "Rb–F": 2.87}, "neighbours": {"Rb": "12 F at 2.87 to 3.59 Å [2 more F at 3.80 Å]", "Ag": "6 F (4 at 1.90 to 2.00 and 2 at 2.52 to 2.62 Å) [AgF₆ octahedron, uneven bonds, angles 78 to 104°]", "F1": "2 Ag at 2.00 Å (128° apart) and 2 Rb at 3.59 Å", "F2": "1 Ag at 1.90 Å and 2 Rb at 2.87 and 2.98 Å", "F3": "2 Ag at 1.91 and 2.52 Å (126° apart) and 1 Rb at 3.06 Å", "F4": "2 Ag at 1.93 and 2.62 Å (100° apart) and 2 Rb at 2.96 and 3.22 Å"}, "shortest_distances_of_other_pairs_Å": {"Ag–Ag": 3.51, "Rb–Ag": 3.96}, "lowest_mixture_of_other_formulas": [{"formula": "RbAgF4", "space_group": "P2_1/c", "share_of_atoms": 0.6, "formation_energy_eV_per_atom": -1.921, "structure_is_by_analogy": true}, {"formula": "AgF3", "space_group": "R-3c", "share_of_atoms": 0.4, "formation_energy_eV_per_atom": -1.162, "structure_is_from": "our own calculations"}], "energy_above_that_mixture_meV_per_atom": -1}, "structure": {"cell": {"a": 10.968, "b": 10.401, "c": 6.689, "beta": 120.04}, "sites": [["Rb", "4e", 0, 0.1893, 0.25], ["Ag", "8f", 0.1873, 0.3983, 0.8609], ["F", "4e", 0, 0.6856, 0.25], ["F", "8f", 0.1314, 0.0306, 0.0374], ["F", "8f", 0.1304, 0.4505, 0.4559], ["F", "8f", 0.245, 0.2433, 0.7737]], "relaxed_in": "r²SCAN", "before_relaxation": {"source": "a guess, made by putting other elements into another crystal's structure, and relaxing or resizing it with learned potentials", "space_group": "C2/c", "cell": {"a": 10.979, "b": 10.46, "c": 6.732, "beta": 121.51}, "sites": [["Rb", "4e", 0, 0.1915, 0.25], ["Ag", "8f", 0.1897, 0.399, 0.8641], ["F", "4e", 0, 0.6837, 0.25], ["F", "8f", 0.1277, 0.0305, 0.0365], ["F", "8f", 0.1354, 0.4491, 0.4598], ["F", "8f", 0.2447, 0.2443, 0.7755]]}}, "notes_on_the_results": {"notes": ["Through its 6 F, Ag shares an edge with 1 Ag, and corners with 3 Ag (Ag–F–Ag 126 to 128°). That count leaves out Rb.", "The relaxed crystal is itself among the listed phases, one built by analogy with a form of CsAu₂F₇.", "No moments survive from a start with parallel spins.", "The band gap is indirect, from Γ to a point near k = (0.49, 0, 0.03). The least direct gap lies at a point near k = (0.42, 0, −0.03). Here k is in the reciprocal axes of the conventional cell."]}, "run_times": {"relaxation_and_ground_state": ["The learned potential PET-MAD, first guess at the structure, which DFT may not use (20 atoms): 20 s on 4 vCPUs (AMD EPYC).", "r²SCAN single point (20 atoms, 36 k-points, spin-polarised): 36 s on 4 vCPUs (Intel Xeon).", "r²SCAN single point (20 atoms, 120 k-points): 13 s on 16 vCPUs (Intel Xeon).", "r²SCAN relaxation (20 atoms, 36 k-points, 7 steps): 24 s on 16 vCPUs (Intel Xeon).", "r²SCAN single point with band energies, 2 runs (20 atoms, 36 k-points): 12 s (bands at 25 k-points) and 19 s (bands at 77 k-points) on 16 vCPUs (Intel Xeon).", "r²SCAN single point with band energies (20 atoms, 36 k-points, bands at 15 k-points): 31 s on 4 vCPUs (Intel Xeon).", "Together these used 24 vCPU-minutes."]}}